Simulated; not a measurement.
{"formula": "CaPdSb", "space_group": "Pnma", "property": "Mössbauer parameters", "of": {"nucleus": "121Sb"}, "method": {"name": "r²SCAN", "program": "dft", "known_error": "In our tests its isomer shifts missed 16 measured ones by 0.5 mm/s on average, and its quadrupole couplings missed 83 measured ones of various elements, three of them Sb's, by 10% in the median."}, "notes": ["The parameters are for atoms at rest. Velocities are for the γ ray of 37.13 keV. The coupling is eQVzz, for the ground level's tabulated quadrupole moment Q of −543 mb (Stone, IAEA, INDC(NDS)-0833, 2021).", "The isomer shift is against InSb, from the density at the nucleus by a straight line that is fitted to the measured shifts of 16 sites. In our tests that line put InSb itself at +0.47 mm/s, and not at zero. How well it ranks similar crystals hasn't been tested.", "Spin–orbit coupling is left out, which can move the gradients at and beside Sb. In our tests it moved some heavy elements' by next to nothing, and Bi's in Bi₂Se₃ by over half."], "values": {"sites": {"Sb": {"isomer_shift_mm_per_s": 1.41, "quadrupole_coupling_mm_per_s": -4.9, "Vzz_1e21_V_per_m2": 11.2, "asymmetry": 0.15, "Vzz_axis": "at 74° to its shortest bond (to Pd)"}}}, "structure": {"cell": {"a": 7.39, "b": 4.636, "c": 7.93}, "sites": [["Ca", "4c", 0.0053, 0.25, 0.2034], ["Pd", "4c", 0.3167, 0.25, 0.9201], ["Sb", "4c", 0.2001, 0.25, 0.5936]], "relaxed_in": "r²SCAN", "starting_structure": "a calculated one from the Materials Project"}, "ground_state": {"method": "r²SCAN", "program": "dft", "energy_above_hull_meV_per_atom": 0, "magnetic_order": "none"}, "notes_on_the_results": {"notes": ["By Löwdin's projections, Sb's valence shell holds 1.55 s and 3.83 p electrons, of which the p orbital along the axis of Vzz holds 1.20 electrons, and the two across it 1.31 each on average. These counts move charge from anions to cations, so they compare only between sites with like neighbours, and to about 0.03 electron. In our tests an imbalance of under 0.2 electron followed the gradient poorly. In a few test crystals an s electron was worth about −19 mm/s of shift, and a p electron +1."]}, "run_times": {"this_property": ["r²SCAN single point with electric field gradients (12 atoms, 672 k-points): 19 s on 16 vCPUs (AMD EPYC).", "r²SCAN single point with electric field gradients (12 atoms, 320 k-points): 38 s on 4 vCPUs (AMD EPYC).", "r²SCAN single point (12 atoms, 320 k-points): 60 s on 4 vCPUs (AMD EPYC).", "Together these used 12 vCPU-minutes."]}}